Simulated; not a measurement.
{"formula": "Y2PtAg3", "space_group": "Pmm2", "property": "relaxed structure and formation energy", "method": {"name": "r²SCAN", "program": "dft", "known_error": "On alloys and other crystals with few anions or none in our tests, it missed measured formation enthalpies by 0.05 eV per atom and volumes by 1.5% on average. Its competing phases and elements may have used any of our builds. Put on one zero, their energies agreed within 0.13 meV per atom in nine of ten, but about one magnetic run in fifty ended in another state."}, "notes": ["The values with spin–orbit coupling rest on a further run, with no atom moved. All the others leave it out.", "The hull is built from a list of measured and predicted phases of these elements, in the same method. Most of those were relaxed by a learned potential and then loosely by DFT, which in a few left the potential's cell as it was.", "In our tests the cohesive energies of 22 transition metals missed by 0.4 eV per atom on average, and a compound carries its elements' errors in proportion.", "The states at the Fermi level are averaged over about 0.1 eV.", "A label such as Y1 counts that element's sites, in the structure's order.", "The formation energy is relative to hcp Y (ferromagnetic in r²SCAN, unlike the real metal; the moments lower that metal by about 40 meV per Y atom), fcc Pt and fcc Ag.", "Our list of phases has no other structure of this formula, so none was compared."], "caution": "Some of these results are doubtful; see the notes after them.", "values": {"formation_energy_eV_per_atom": -0.498, "energy_above_hull_meV_per_atom": 127, "cohesive_energy_eV_per_atom": 4.25, "band_gap_eV": 0.0, "states_at_fermi_level_per_eV_per_atom": 0.63, "unenhanced_sommerfeld_coefficient_mJ_per_K2_per_mol_of_atoms": 1.47, "density_g_per_cm3": 8.89, "volume_Å3_per_atom": 21.68, "magnetic_order": "none", "formation_energy_with_spin_orbit_eV_per_atom": -0.489, "band_gap_with_spin_orbit_eV": 0.0, "states_at_fermi_level_with_spin_orbit_per_eV_per_atom": 0.63, "dimensions_of_bonding": 3, "is_polar": true, "nearest_neighbours_Å": {"Ag–Ag": 2.66, "Pt–Ag": 2.71, "Y–Pt": 2.95, "Y–Ag": 3.06}, "neighbours": {"Y1": "2 Pt at 2.95 Å, 10 Ag (4 at 3.07, 4 at 3.36 and 2 at 3.40 Å) and 2 Y at 3.45 Å", "Y2": "8 Ag (2 at 3.06, 4 at 3.32 and 2 at 3.33 Å), 4 Pt at 3.12 Å and 2 Y at 3.45 Å", "Pt": "3 Ag (1 at 2.71 and 2 at 2.74 Å), 6 Y (2 at 2.95 and 4 at 3.12 Å) and 2 Pt at 3.45 Å", "Ag1": "2 Ag at 2.66 Å, 1 Pt at 2.71 Å and 6 Y (4 at 3.32 and 2 at 3.40 Å)", "Ag2": "3 Ag (1 at 2.66 and 2 at 3.45 Å), 2 Pt at 2.74 Å and 6 Y (2 at 3.06 and 4 at 3.07 Å)", "Ag3": "3 Ag at 2.66 Å and 6 Y (2 at 3.33 and 4 at 3.36 Å)"}, "lowest_mixture_of_other_formulas": [{"formula": "Y14Ag51", "space_group": "P-6", "share_of_atoms": 0.471, "formation_energy_eV_per_atom": -0.239, "structure_is_from": "the Materials Project"}, {"formula": "YPt", "space_group": "Pnma", "share_of_atoms": 0.333, "formation_energy_eV_per_atom": -1.351, "structure_is_from": "the Materials Project"}, {"formula": "YAg2", "space_group": "I4/mmm", "share_of_atoms": 0.196, "formation_energy_eV_per_atom": -0.315, "structure_is_from": "the Materials Project"}], "energy_above_that_mixture_meV_per_atom": 127}, "structure": {"cell": {"a": 3.455, "b": 4.691, "c": 8.028}, "sites": [["Y", "1a", 0, 0, 0], ["Y", "1b", 0, 0.5, 0.4364], ["Pt", "1c", 0.5, 0, 0.2979], ["Ag", "1c", 0.5, 0, 0.6352], ["Ag", "1d", 0.5, 0.5, 0.1222], ["Ag", "1d", 0.5, 0.5, 0.7904]], "relaxed_in": "r²SCAN", "before_relaxation": {"source": "a guess, made by putting other elements into a known structure and scaling its cell", "space_group": "Pmm2", "cell": {"a": 3.993, "b": 4.416, "c": 7.542}, "sites": [["Y", "1a", 0, 0, 0], ["Y", "1b", 0, 0.5, 0.4812], ["Pt", "1c", 0.5, 0, 0.3192], ["Ag", "1c", 0.5, 0, 0.6528], ["Ag", "1d", 0.5, 0.5, 0.1587], ["Ag", "1d", 0.5, 0.5, 0.8224]]}}, "notes_on_the_results": {"notes": ["DFT reaches this structure both by itself and after a learned potential has taken the relaxation's first steps. No distortion of lower symmetry was looked for, except any that an order of spins or orbitals brings, so the crystal may be unstable against one.", "The crystal's relaxation moved far from the starting structure.", "No lower state came from starting with parallel or opposed spins."]}, "run_times": {"relaxation_and_ground_state": ["The learned potential PET-MAD, first guess at the structure, which DFT may not use (6 atoms): 11 s on 4 vCPUs (AMD EPYC).", "r²SCAN single point, 14 runs: from 8 s (6 atoms, 105 k-points, spin-polarised) to 45 s (12 atoms, 140 k-points, spin-polarised, light settings) on 4 vCPUs (AMD EPYC), summing to 4.6 min.", "r²SCAN single point (12 atoms, 144 k-points, spin-polarised, light settings): 18 s on 16 vCPUs (AMD EPYC).", "r²SCAN relaxation, 3 runs (6 atoms): from 14 s (120 k-points, 4 steps) to 34 s (288 k-points, 6 steps) on 4 vCPUs (AMD EPYC), summing to 67 s.", "r²SCAN relaxation (6 atoms, 720 k-points, 5 steps): 16 s on 16 vCPUs (AMD EPYC).", "r²SCAN single point with band energies (6 atoms, 336 k-points, bands at 285 k-points): 9 s on 16 vCPUs (AMD EPYC).", "r²SCAN single point with density of states (6 atoms, 144 k-points, 1,152-point k-mesh for the density of states): 33 s on 4 vCPUs (AMD EPYC).", "r²SCAN+SOC single point with density of states (6 atoms, 144 k-points, 1,152-point k-mesh for the density of states): 27 s on 16 vCPUs (AMD EPYC).", "Together these used 44 vCPU-minutes."]}}